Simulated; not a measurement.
{"material": "InP₃ on GaP(110)", "family": "metallic compounds on III–V and II–VI semiconductors", "design": {"semiconductor": "GaP", "face": "(110)", "contact": "InP3"}, "name": "InP₃ on GaP(110)", "semiconductor": "GaP", "semiconductor_face": "(110)", "contact": "InP3", "contact_structure": "relaxed from COD 1536650", "contact_space_group": "R-3m", "spin": "none, so any magnetic order is left out", "terminating_element": null, "segregated_element": null, "method": "Periodic cells of alternating semiconductor and contact, each with two interfaces and its own orientation of the contact, which takes the strain. The learned potential PET-MAD chose each cell's endings and arrangement. Our DFT code then relaxed all but the semiconductor's middle in r²SCAN (PAW, 480 eV). A barrier joins r²SCAN's Fermi level to the bulk's HSE06 band edges through the electrostatic potential in that middle, with spin–orbit coupling in the valence edge. It and the interface energy are means of the cell's two interfaces. The interface energy is against the bulk semiconductor and the strained contact, whose strain energy is the learned potential's, at the chemical potentials given, which are in the middle of any range that is left free, and against the pure element for any added atoms. That with no reservoir has each cell at the potentials that favour it least, of those that the two crystals allow. A relaxation has settled once its forces are under 0.12 eV/Å and the next step promises under 0.03 eV, or once they are under 0.35 eV/Å and two steps have gained under 0.03 eV.", "check_against_measurements": {"summary": "This method failed its comparison with measurements on such contacts. Against 47 published barriers of cleanly laid contacts on III–V crystals, nearly all pure metals and two on an antimony-covered face, it was 0.30 eV off (root mean square), and 0.19 eV too low on average. The difference between two contacts on one crystal was 0.22 eV off, which is worse than the 0.17 eV of predicting none, though the difference between two semiconductors under one metal did beat that. These compounds, the ordered alloys and interface energies are unchecked. So these values are this method's, and aren't known to be a real contact's.", "properties": {}}, "notes": ["every interface is clean and at 0 K; the search lets the outer 3 to 4 Å of each crystal mix, which for a reactive metal can take up most or all of the contact, as that may be only 11 Å thick", "the search is short and can miss the lowest arrangement, and the barriers have no image lowering or band bending", "the k-mesh is shifted to leave out the zone's centre, so states at a band's very edge aren't sampled; a negative barrier means that the Fermi level lies in the band, and its size is rough", "VASP supplied the band edges' small steps from the k-mesh to the true extrema, and the spin–orbit shift"], "electron_barrier_eV": 1.21, "hole_barrier_eV": 1.02, "hse06_band_gap_eV": 2.23, "interface_energy_J_per_m2": 0.71, "interface_energy_with_no_reservoir_J_per_m2": 0.75, "values_are": "means over the cells", "cells_without_a_result": 0, "barrier_standard_error_eV": 0.19, "barrier_standard_error_is": "from these cells' scatter", "chemical_potentials_against_the_elements_eV": {"Ga": -0.95, "P": -0.1, "In": -0.29}, "cells": [{"contact_face": "(11-20)", "contact_strains_percent": [3.0, -6.4], "area_angstrom2": 42.0, "formula": "Ga30In8P50", "electron_barrier_eV": 1.58, "hole_barrier_eV": 0.65, "interface_energy_J_per_m2": 0.63, "k_mesh": [6, 4, 1], "largest_force_eV_per_angstrom": 0.039, "relaxation_settled": true, "thickest_mixed_layer_angstrom": 0.0, "contact_atoms": 28, "contact_atoms_over_3.6_angstrom_from_the_semiconductors": 20, "structure_from_the_learned_potential": {"lattice_angstrom": [[0.0, 5.45, 0.0], [-7.707, 0.0, 0.0], [-0.044, -0.023, 42.577]], "species": ["P", "P", "P", "P", "In", "In", "P", "P", "P", "Ga", "P", "Ga", "Ga", "Ga", "P", "P", "P", "P", "Ga", "Ga", "Ga", "Ga", "P", "P", "Ga", "P", "Ga", "P", "Ga", "P", "Ga", "P", "Ga", "P", "Ga", "P", "Ga", "P", "Ga", "P", "Ga", "P", "Ga", "P", "Ga", "P", "Ga", "P", "Ga", "P", "Ga", "P", "P", "P", "Ga", "Ga", "Ga", "Ga", "P", "P", "P", "P", "Ga", "Ga", "Ga", "P", "Ga", "P", "P", "P", "In", "In", "P", "P", "P", "P", "In", "P", "In", "P", "P", "P", "P", "P", "In", "P", "In", "P"], "cartesian_positions_angstrom": [[-2.783, 1.587, -17.806], [-2.961, 4.826, -17.816], [-6.78, 4.818, -17.112], [-6.619, 1.573, -17.094], [-1.243, 2.107, -15.792], [-4.449, 4.369, -15.742], [-0.654, 4.628, -15.606], [-5.058, 1.82, -15.571], [-5.758, 1.317, -13.504], [-0.033, 5.423, -13.472], [-1.943, 1.368, -13.421], [-3.814, 5.382, -13.411], [-5.768, 2.757, -11.59], [-1.917, 2.733, -11.53], [0.015, 4.083, -11.554], [-3.832, 4.072, -11.49], [-5.774, 1.365, -9.665], [-1.912, 1.358, -9.619], [-7.694, 5.451, -9.625], [-3.846, 5.459, -9.594], [-5.776, 2.726, -7.719], [-1.918, 2.728, -7.697], [-7.699, 4.087, -7.707], [-3.849, 4.084, -7.69], [-3.852, 0.004, -5.769], [-5.778, 1.364, -5.791], [0.006, 0.001, -5.776], [-1.922, 1.36, -5.78], [-1.927, 2.725, -3.854], [-3.854, 4.088, -3.854], [-5.781, 2.725, -3.854], [0.0, 4.088, -3.854], [0.0, 0.0, -1.927], [-1.927, 1.362, -1.927], [-3.854, 0.0, -1.927], [-5.781, 1.362, -1.927], [-5.781, 2.725, 0.0], [0.0, 4.088, 0.0], [-1.927, 2.725, 0.0], [-3.854, 4.088, 0.0], [-3.854, 0.0, 1.927], [-5.781, 1.362, 1.927], [0.0, 0.0, 1.927], [-1.927, 1.362, 1.927], [-1.927, 2.725, 3.854], [-3.854, 4.088, 3.854], [-5.781, 2.725, 3.854], [0.0, 4.088, 3.854], [-0.006, 0.0, 5.772], [-1.932, 1.361, 5.79], [-3.855, -0.002, 5.778], [-5.784, 1.356, 5.778], [-0.01, 4.077, 7.69], [-3.859, 4.079, 7.706], [-5.786, 2.72, 7.698], [-1.936, 2.719, 7.72], [-0.013, 5.448, 9.597], [-3.861, 5.439, 9.628], [-5.786, 1.346, 9.617], [-1.941, 1.352, 9.663], [-7.713, 4.056, 11.49], [-3.866, 4.069, 11.555], [-5.796, 2.718, 11.531], [-1.942, 2.742, 11.589], [-7.702, 5.361, 13.414], [-5.83, 1.349, 13.419], [-3.919, 5.406, 13.473], [-1.938, 1.298, 13.499], [-1.241, 1.8, 15.566], [-4.545, 4.615, 15.606], [-0.634, 4.352, 15.746], [-5.132, 2.093, 15.79], [-2.802, 1.552, 17.089], [-2.964, 4.795, 17.116], [-6.855, 4.811, 17.82], [-6.675, 1.573, 17.803], [-4.568, 4.407, 19.355], [-5.192, 1.756, 19.439], [-1.218, 2.024, 19.378], [-0.618, 4.664, 19.462], [-6.856, 4.822, 21.108], [-6.659, 1.586, 21.095], [-2.81, 1.59, 21.48], [-3.004, 4.826, 21.473], [-0.718, 4.407, 23.22], [-1.344, 1.753, 23.136], [-5.078, 2.023, 23.203], [-4.474, 4.663, 23.117]]}, "structure_relaxed_in_r2scan": {"lattice_angstrom": [[0.0, 5.45, 0.0], [-7.707, 0.0, 0.0], [-0.036, -0.02, 42.592]], "species": ["P", "P", "P", "P", "In", "In", "P", "P", "P", "Ga", "P", "Ga", "Ga", "Ga", "P", "P", "P", "P", "Ga", "Ga", "Ga", "Ga", "P", "P", "Ga", "P", "Ga", "P", "Ga", "P", "Ga", "P", "Ga", "P", "Ga", "P", "Ga", "P", "Ga", "P", "Ga", "P", "Ga", "P", "Ga", "P", "Ga", "P", "Ga", "P", "Ga", "P", "P", "P", "Ga", "Ga", "Ga", "Ga", "P", "P", "P", "P", "Ga", "Ga", "Ga", "P", "Ga", "P", "P", "P", "In", "In", "P", "P", "P", "P", "In", "P", "In", "P", "P", "P", "P", "P", "In", "P", "In", "P"], "cartesian_positions_angstrom": [[-2.781, 1.592, -17.824], [-2.956, 4.839, -17.832], [-6.82, 4.831, -17.141], [-6.636, 1.586, -17.111], [-1.254, 2.118, -15.803], [-4.462, 4.368, -15.771], [-0.665, 4.633, -15.624], [-5.089, 1.844, -15.594], [-5.752, 1.323, -13.52], [-0.022, 5.42, -13.484], [-1.932, 1.364, -13.429], [-3.818, 5.36, -13.439], [-5.757, 2.756, -11.598], [-1.909, 2.73, -11.535], [0.022, 4.084, -11.557], [-3.823, 4.077, -11.49], [-5.77, 1.367, -9.667], [-1.909, 1.36, -9.618], [-7.691, 5.454, -9.632], [-3.842, 5.462, -9.599], [-5.773, 2.726, -7.723], [-1.916, 2.728, -7.699], [-7.696, 4.089, -7.709], [-3.846, 4.087, -7.69], [-3.851, 0.003, -5.772], [-5.776, 1.365, -5.788], [0.008, 0.0, -5.78], [-1.921, 1.361, -5.777], [-1.927, 2.725, -3.854], [-3.854, 4.088, -3.854], [-5.781, 2.725, -3.854], [0.0, 4.088, -3.854], [0.0, 0.0, -1.927], [-1.927, 1.362, -1.927], [-3.854, 0.0, -1.927], [-5.781, 1.362, -1.927], [-5.781, 2.725, 0.0], [0.0, 4.088, 0.0], [-1.927, 2.725, 0.0], [-3.854, 4.088, 0.0], [-3.854, 0.0, 1.927], [-5.781, 1.362, 1.927], [0.0, 0.0, 1.927], [-1.927, 1.362, 1.927], [-1.927, 2.725, 3.854], [-3.854, 4.088, 3.854], [-5.781, 2.725, 3.854], [0.0, 4.088, 3.854], [-0.005, 0.0, 5.773], [-1.93, 1.362, 5.787], [-3.854, -0.002, 5.781], [-5.782, 1.358, 5.776], [-0.007, 4.081, 7.689], [-3.856, 4.082, 7.708], [-5.784, 2.722, 7.699], [-1.933, 2.72, 7.723], [-0.008, 5.452, 9.599], [-3.858, 5.444, 9.632], [-5.783, 1.351, 9.617], [-1.937, 1.357, 9.666], [-7.702, 4.065, 11.489], [-3.856, 4.072, 11.556], [-5.788, 2.718, 11.535], [-1.929, 2.743, 11.597], [-7.702, 5.348, 13.438], [-5.816, 1.351, 13.427], [-3.906, 5.406, 13.483], [-1.929, 1.309, 13.519], [-1.27, 1.83, 15.594], [-4.552, 4.617, 15.621], [-0.641, 4.352, 15.768], [-5.142, 2.103, 15.802], [-2.816, 1.571, 17.11], [-3.0, 4.815, 17.139], [-6.844, 4.821, 17.829], [-6.669, 1.575, 17.821], [-4.573, 4.413, 19.364], [-5.198, 1.782, 19.46], [-1.224, 2.024, 19.368], [-0.608, 4.653, 19.462], [-6.87, 4.83, 21.128], [-6.649, 1.593, 21.121], [-2.795, 1.592, 21.466], [-3.016, 4.829, 21.46], [-0.721, 4.412, 23.223], [-1.346, 1.781, 23.129], [-5.08, 2.021, 23.22], [-4.463, 4.65, 23.126]]}}, {"contact_face": "(01-12)", "contact_strains_percent": [3.0, -0.4], "area_angstrom2": 42.0, "formula": "Ga25In8P48", "electron_barrier_eV": 1.01, "hole_barrier_eV": 1.22, "interface_energy_J_per_m2": 0.74, "rough_electron_barriers_at_the_semiconductors_upper_and_lower_faces_from_the_field_in_its_middle_eV": [0.63, 1.39], "k_mesh": [6, 4, 1], "largest_force_eV_per_angstrom": 0.044, "relaxation_settled": true, "thickest_mixed_layer_angstrom": 0.0, "contact_atoms": 30, "contact_atoms_over_3.6_angstrom_from_the_semiconductors": 23, "structure_from_the_learned_potential": {"lattice_angstrom": [[0.0, 5.45, 0.0], [-7.707, 0.0, 0.0], [0.377, -1.317, 40.123]], "species": ["P", "P", "P", "P", "P", "In", "In", "P", "P", "Ga", "P", "Ga", "P", "Ga", "Ga", "Ga", "P", "P", "Ga", "P", "Ga", "P", "Ga", "P", "Ga", "P", "Ga", "P", "Ga", "P", "Ga", "P", "Ga", "P", "Ga", "P", "Ga", "P", "Ga", "P", "Ga", "P", "Ga", "P", "Ga", "P", "P", "P", "Ga", "Ga", "Ga", "P", "Ga", "P", "P", "Ga", "Ga", "P", "P", "P", "P", "P", "In", "In", "P", "P", "P", "P", "P", "P", "In", "In", "P", "P", "P", "P", "P", "P", "In", "In", "P"], "cartesian_positions_angstrom": [[-1.076, 4.152, -15.54], [-4.426, 4.275, -15.155], [-1.013, 2.017, -15.111], [-4.598, 2.17, -14.41], [-2.539, 1.976, -13.568], [-2.193, 4.976, -13.321], [-5.708, 2.798, -12.018], [-0.135, 4.181, -11.74], [-3.739, 4.244, -11.416], [-1.952, 2.783, -11.265], [-5.798, 1.395, -9.76], [-7.663, 5.398, -9.702], [-1.885, 1.305, -9.515], [-3.876, 5.524, -9.52], [-5.794, 2.712, -7.769], [-1.903, 2.753, -7.662], [-7.687, 4.101, -7.722], [-3.865, 4.077, -7.672], [-3.863, 0.002, -5.768], [-5.779, 1.372, -5.804], [0.014, 0.004, -5.786], [-1.924, 1.356, -5.765], [-1.927, 2.725, -3.854], [-3.854, 4.088, -3.854], [-5.781, 2.725, -3.854], [0.0, 4.088, -3.854], [0.0, 0.0, -1.927], [-1.927, 1.362, -1.927], [-3.854, 0.0, -1.927], [-5.781, 1.362, -1.927], [-5.781, 2.725, 0.0], [0.0, 4.088, 0.0], [-1.927, 2.725, 0.0], [-3.854, 4.088, 0.0], [-3.854, 0.0, 1.927], [-5.781, 1.362, 1.927], [0.0, 0.0, 1.927], [-1.927, 1.362, 1.927], [-1.927, 2.725, 3.854], [-3.854, 4.088, 3.854], [-5.781, 2.725, 3.854], [0.0, 4.088, 3.854], [-0.005, -0.016, 5.773], [-1.926, 1.355, 5.787], [-3.855, 0.011, 5.769], [-5.789, 1.354, 5.779], [-0.013, 4.05, 7.703], [-3.853, 4.097, 7.707], [-5.752, 2.728, 7.686], [-1.968, 2.713, 7.706], [-0.016, 5.594, 9.465], [-5.732, 1.324, 9.593], [-3.864, 5.302, 9.724], [-2.001, 1.351, 9.662], [-7.674, 4.231, 11.336], [-5.966, 2.558, 11.548], [-1.723, 2.663, 11.601], [-3.904, 3.826, 11.697], [-7.661, 1.798, 13.09], [-4.215, 5.431, 13.204], [-0.042, 5.113, 13.365], [-5.882, 4.859, 14.518], [-2.351, 4.875, 15.056], [-6.181, 2.317, 15.419], [-2.252, 2.24, 15.463], [-0.614, 2.185, 16.957], [-3.942, 2.154, 16.905], [-3.966, 5.434, 17.288], [-0.584, 5.447, 17.274], [-2.272, 5.352, 18.712], [-6.138, 5.235, 18.925], [-2.28, 2.732, 19.312], [-6.139, 2.614, 19.443], [-4.455, 2.534, 20.883], [-0.111, 2.526, 20.884], [-0.08, 0.346, 21.224], [-4.431, 0.36, 21.247], [-6.116, 0.268, 22.678], [-2.224, 5.576, 22.82], [-6.094, 3.102, 23.231], [-2.516, 2.941, 23.339]]}, "structure_relaxed_in_r2scan": {"lattice_angstrom": [[0.0, 5.45, 0.0], [-7.707, 0.0, 0.0], [0.383, -1.331, 40.131]], "species": ["P", "P", "P", "P", "P", "In", "In", "P", "P", "Ga", "P", "Ga", "P", "Ga", "Ga", "Ga", "P", "P", "Ga", "P", "Ga", "P", "Ga", "P", "Ga", "P", "Ga", "P", "Ga", "P", "Ga", "P", "Ga", "P", "Ga", "P", "Ga", "P", "Ga", "P", "Ga", "P", "Ga", "P", "Ga", "P", "P", "P", "Ga", "Ga", "Ga", "P", "Ga", "P", "P", "Ga", "Ga", "P", "P", "P", "P", "P", "In", "In", "P", "P", "P", "P", "P", "P", "In", "In", "P", "P", "P", "P", "P", "P", "In", "In", "P"], "cartesian_positions_angstrom": [[-1.055, 4.163, -15.514], [-4.424, 4.288, -15.148], [-1.005, 2.017, -15.087], [-4.594, 2.153, -14.431], [-2.55, 1.959, -13.574], [-2.203, 4.974, -13.312], [-5.719, 2.806, -12.058], [-0.147, 4.193, -11.74], [-3.745, 4.231, -11.407], [-1.952, 2.772, -11.282], [-5.802, 1.406, -9.766], [-7.664, 5.398, -9.704], [-1.887, 1.3, -9.522], [-3.885, 5.53, -9.526], [-5.795, 2.714, -7.776], [-1.904, 2.754, -7.676], [-7.686, 4.101, -7.719], [-3.868, 4.078, -7.677], [-3.863, 0.002, -5.775], [-5.779, 1.374, -5.802], [0.013, 0.007, -5.791], [-1.924, 1.36, -5.767], [-1.927, 2.725, -3.854], [-3.854, 4.088, -3.854], [-5.781, 2.725, -3.854], [0.0, 4.088, -3.854], [0.0, 0.0, -1.927], [-1.927, 1.362, -1.927], [-3.854, 0.0, -1.927], [-5.781, 1.362, -1.927], [-5.781, 2.725, 0.0], [0.0, 4.088, 0.0], [-1.927, 2.725, 0.0], [-3.854, 4.088, 0.0], [-3.854, 0.0, 1.927], [-5.781, 1.362, 1.927], [0.0, 0.0, 1.927], [-1.927, 1.362, 1.927], [-1.927, 2.725, 3.854], [-3.854, 4.088, 3.854], [-5.781, 2.725, 3.854], [0.0, 4.088, 3.854], [-0.008, -0.019, 5.779], [-1.929, 1.356, 5.78], [-3.86, 0.011, 5.772], [-5.792, 1.357, 5.778], [-0.02, 4.053, 7.707], [-3.862, 4.103, 7.705], [-5.757, 2.729, 7.691], [-1.978, 2.714, 7.702], [-0.029, 5.595, 9.482], [-5.744, 1.335, 9.594], [-3.878, 5.302, 9.739], [-2.014, 1.357, 9.64], [-7.698, 4.246, 11.352], [-5.988, 2.567, 11.562], [-1.748, 2.66, 11.596], [-3.92, 3.828, 11.71], [-7.699, 1.818, 13.08], [-4.197, 5.431, 13.227], [-0.043, 5.144, 13.383], [-5.872, 4.872, 14.541], [-2.323, 4.893, 15.082], [-6.124, 2.289, 15.398], [-2.218, 2.268, 15.5], [-0.548, 2.198, 16.962], [-3.923, 2.174, 16.934], [-3.95, 5.45, 17.311], [-0.56, 5.46, 17.304], [-2.254, 5.344, 18.736], [-6.115, 5.224, 18.939], [-2.272, 2.736, 19.324], [-6.125, 2.608, 19.438], [-4.446, 2.522, 20.892], [-0.107, 2.514, 20.87], [-0.113, 0.336, 21.241], [-4.435, 0.35, 21.271], [-6.138, 0.256, 22.691], [-2.234, 5.59, 22.846], [-6.086, 3.113, 23.249], [-2.494, 2.96, 23.37]]}}, {"contact_face": "(11-23)", "contact_strains_percent": [0.3, -3.6], "area_angstrom2": 63.0, "formula": "Ga37In12P70", "electron_barrier_eV": 1.04, "hole_barrier_eV": 1.2, "interface_energy_J_per_m2": 0.75, "rough_electron_barriers_at_the_semiconductors_upper_and_lower_faces_from_the_field_in_its_middle_eV": [1.2, 0.88], "k_mesh": [6, 2, 1], "largest_force_eV_per_angstrom": 0.061, "relaxation_settled": true, "thickest_mixed_layer_angstrom": 1.1, "contact_atoms": 43, "contact_atoms_over_3.6_angstrom_from_the_semiconductors": 29, "structure_from_the_learned_potential": {"lattice_angstrom": [[0.0, 5.45, 0.0], [-11.561, 0.0, 0.0], [-1.251, 1.148, 39.359]], "species": ["P", "P", "In", "P", "P", "P", "P", "In", "In", "P", "In", "Ga", "P", "P", "P", "P", "P", "P", "Ga", "P", "Ga", "Ga", "Ga", "Ga", "Ga", "P", "P", "P", "Ga", "P", "Ga", "P", "Ga", "P", "Ga", "P", "Ga", "P", "Ga", "P", "Ga", "P", "Ga", "P", "Ga", "P", "Ga", "P", "Ga", "P", "Ga", "P", "Ga", "P", "Ga", "P", "Ga", "P", "Ga", "P", "Ga", "P", "Ga", "P", "Ga", "P", "Ga", "P", "Ga", "P", "P", "P", "P", "Ga", "Ga", "Ga", "Ga", "Ga", "P", "P", "Ga", "P", "P", "Ga", "P", "Ga", "Ga", "P", "P", "In", "P", "P", "P", "P", "In", "P", "In", "P", "P", "P", "P", "In", "P", "P", "In", "P", "P", "P", "P", "In", "P", "P", "In", "P", "P", "P", "P", "In", "P"], "cartesian_positions_angstrom": [[-7.704, 2.586, -15.589], [-1.68, 2.338, -15.857], [-7.778, 5.199, -15.992], [-1.641, 0.142, -15.477], [-5.49, 1.127, -13.322], [-5.784, 2.837, -14.676], [-11.049, -0.062, -14.989], [-10.505, 2.768, -14.692], [-2.096, 0.16, -12.939], [-7.562, 0.337, -13.234], [-9.328, 2.336, -12.181], [-5.637, 2.703, -11.58], [-0.272, 4.072, -11.622], [-7.499, 4.188, -11.688], [-3.658, 4.014, -11.482], [-1.937, 2.614, -11.363], [-9.64, 1.298, -9.784], [-5.763, 1.362, -9.619], [-0.014, 5.387, -9.664], [-1.915, 1.414, -9.504], [-7.694, 5.42, -9.656], [-3.846, 5.438, -9.567], [-9.63, 2.677, -7.806], [-5.773, 2.709, -7.683], [-1.916, 2.801, -7.597], [-11.534, 4.093, -7.706], [-7.706, 4.051, -7.744], [-3.859, 4.103, -7.65], [0.034, 0.006, -5.769], [-1.913, 1.348, -5.765], [-7.72, -0.023, -5.796], [-9.622, 1.373, -5.821], [-3.863, 0.026, -5.741], [-5.795, 1.353, -5.772], [-9.634, 2.725, -3.854], [0.0, 4.088, -3.854], [-5.781, 2.725, -3.854], [-7.708, 4.088, -3.854], [-1.927, 2.725, -3.854], [-3.854, 4.088, -3.854], [-7.708, 0.0, -1.927], [-9.634, 1.362, -1.927], [-3.854, 0.0, -1.927], [-5.781, 1.362, -1.927], [0.0, 0.0, -1.927], [-1.927, 1.362, -1.927], [-5.781, 2.725, 0.0], [-7.708, 4.088, 0.0], [-1.927, 2.725, 0.0], [-3.854, 4.088, 0.0], [-9.634, 2.725, 0.0], [0.0, 4.088, 0.0], [-3.854, 0.0, 1.927], [-5.781, 1.362, 1.927], [0.0, 0.0, 1.927], [-1.927, 1.362, 1.927], [-7.708, 0.0, 1.927], [-9.634, 1.362, 1.927], [-1.927, 2.725, 3.854], [-3.854, 4.088, 3.854], [-9.634, 2.725, 3.854], [0.0, 4.088, 3.854], [-5.781, 2.725, 3.854], [-7.708, 4.088, 3.854], [-0.007, -0.009, 5.799], [-1.922, 1.368, 5.799], [-7.722, 0.007, 5.772], [-9.647, 1.362, 5.778], [-3.841, 0.007, 5.754], [-5.783, 1.356, 5.778], [-3.836, 4.077, 7.649], [-7.738, 4.071, 7.685], [-11.566, 4.099, 7.748], [-5.795, 2.754, 7.677], [-9.678, 2.701, 7.72], [-1.888, 2.712, 7.756], [-3.801, 5.57, 9.447], [-7.756, 5.441, 9.589], [-5.811, 1.336, 9.586], [-9.689, 1.29, 9.623], [-0.018, 5.307, 9.802], [-1.876, 1.395, 9.736], [-3.841, 4.261, 11.31], [-5.683, 2.877, 11.318], [-7.806, 3.958, 11.466], [-9.793, 2.569, 11.57], [-1.927, 2.865, 11.666], [-11.526, 4.126, 11.866], [-7.66, 5.119, 13.322], [-4.756, 5.2, 13.537], [-9.351, 1.13, 13.534], [-4.773, 2.459, 13.684], [-2.571, 2.422, 14.004], [-2.339, 0.328, 14.691], [-8.046, 2.995, 14.83], [-5.638, 2.446, 15.682], [-11.271, 0.332, 15.463], [-5.454, 0.32, 16.141], [-11.3, 3.106, 16.168], [-3.324, 0.394, 16.702], [-9.287, 3.008, 17.054], [-3.316, 3.219, 17.317], [-9.18, 0.811, 17.347], [-0.817, 2.991, 18.094], [-6.774, 0.386, 18.444], [-0.771, 0.796, 18.394], [-6.618, 3.24, 18.884], [-10.296, 0.714, 19.23], [-4.562, 3.171, 19.656], [-10.108, 3.564, 19.802], [-4.532, 0.993, 20.024], [-7.683, 3.216, 20.81], [-2.034, 0.604, 20.7], [-7.614, 1.035, 21.15], [-2.054, 3.471, 21.465], [-5.573, 0.904, 21.955], [-11.502, 3.359, 22.035], [-5.468, 3.688, 22.583], [-11.454, 1.181, 22.362]]}, "structure_relaxed_in_r2scan": {"lattice_angstrom": [[0.0, 5.45, 0.0], [-11.561, 0.0, 0.0], [-1.24, 1.191, 39.38]], "species": ["P", "P", "In", "P", "P", "P", "P", "In", "In", "P", "In", "Ga", "P", "P", "P", "P", "P", "P", "Ga", "P", "Ga", "Ga", "Ga", "Ga", "Ga", "P", "P", "P", "Ga", "P", "Ga", "P", "Ga", "P", "Ga", "P", "Ga", "P", "Ga", "P", "Ga", "P", "Ga", "P", "Ga", "P", "Ga", "P", "Ga", "P", "Ga", "P", "Ga", "P", "Ga", "P", "Ga", "P", "Ga", "P", "Ga", "P", "Ga", "P", "Ga", "P", "Ga", "P", "Ga", "P", "P", "P", "P", "Ga", "Ga", "Ga", "Ga", "Ga", "P", "P", "Ga", "P", "P", "Ga", "P", "Ga", "Ga", "P", "P", "In", "P", "P", "P", "P", "In", "P", "In", "P", "P", "P", "P", "In", "P", "P", "In", "P", "P", "P", "P", "In", "P", "P", "In", "P", "P", "P", "P", "In", "P"], "cartesian_positions_angstrom": [[-7.7, 2.562, -15.646], [-1.704, 2.315, -15.887], [-7.774, 5.186, -15.989], [-1.639, 0.122, -15.459], [-5.457, 1.122, -13.3], [-5.765, 2.821, -14.705], [-11.044, -0.1, -15.013], [-10.34, 2.743, -14.722], [-2.132, 0.209, -12.94], [-7.533, 0.334, -13.242], [-9.381, 2.334, -12.155], [-5.656, 2.714, -11.606], [-0.309, 4.107, -11.642], [-7.516, 4.179, -11.712], [-3.666, 4.027, -11.518], [-1.947, 2.636, -11.365], [-9.644, 1.297, -9.757], [-5.772, 1.372, -9.628], [-0.036, 5.396, -9.673], [-1.922, 1.432, -9.505], [-7.692, 5.409, -9.685], [-3.85, 5.448, -9.592], [-9.631, 2.675, -7.804], [-5.774, 2.708, -7.695], [-1.923, 2.805, -7.605], [-11.538, 4.098, -7.708], [-7.706, 4.056, -7.748], [-3.864, 4.114, -7.66], [0.031, 0.005, -5.776], [-1.916, 1.353, -5.763], [-7.72, -0.024, -5.804], [-9.623, 1.375, -5.81], [-3.865, 0.025, -5.748], [-5.795, 1.359, -5.769], [-9.634, 2.725, -3.854], [0.0, 4.088, -3.854], [-5.781, 2.725, -3.854], [-7.708, 4.088, -3.854], [-1.927, 2.725, -3.854], [-3.854, 4.088, -3.854], [-7.708, 0.0, -1.927], [-9.634, 1.362, -1.927], [-3.854, 0.0, -1.927], [-5.781, 1.362, -1.927], [0.0, 0.0, -1.927], [-1.927, 1.362, -1.927], [-5.781, 2.725, 0.0], [-7.708, 4.088, 0.0], [-1.927, 2.725, 0.0], [-3.854, 4.088, 0.0], [-9.634, 2.725, 0.0], [0.0, 4.088, 0.0], [-3.854, 0.0, 1.927], [-5.781, 1.362, 1.927], [0.0, 0.0, 1.927], [-1.927, 1.362, 1.927], [-7.708, 0.0, 1.927], [-9.634, 1.362, 1.927], [-1.927, 2.725, 3.854], [-3.854, 4.088, 3.854], [-9.634, 2.725, 3.854], [0.0, 4.088, 3.854], [-5.781, 2.725, 3.854], [-7.708, 4.088, 3.854], [-0.003, -0.009, 5.8], [-1.919, 1.368, 5.797], [-7.719, 0.004, 5.778], [-9.643, 1.362, 5.776], [-3.84, 0.004, 5.756], [-5.78, 1.355, 5.776], [-3.831, 4.079, 7.649], [-7.731, 4.071, 7.689], [-11.56, 4.1, 7.743], [-5.789, 2.753, 7.681], [-9.669, 2.701, 7.723], [-1.884, 2.716, 7.755], [-3.79, 5.569, 9.45], [-7.741, 5.439, 9.599], [-5.798, 1.344, 9.593], [-9.68, 1.291, 9.622], [-0.012, 5.314, 9.798], [-1.868, 1.407, 9.731], [-3.82, 4.282, 11.325], [-5.663, 2.893, 11.329], [-7.792, 3.961, 11.475], [-9.761, 2.566, 11.585], [-1.917, 2.869, 11.674], [-11.509, 4.127, 11.853], [-7.648, 5.127, 13.326], [-4.791, 5.201, 13.553], [-9.329, 1.148, 13.55], [-4.777, 2.468, 13.701], [-2.583, 2.418, 13.996], [-2.354, 0.324, 14.693], [-8.031, 3.012, 14.852], [-5.64, 2.464, 15.698], [-11.288, 0.334, 15.465], [-5.469, 0.336, 16.192], [-11.3, 3.112, 16.141], [-3.336, 0.372, 16.712], [-9.298, 3.008, 17.052], [-3.331, 3.221, 17.362], [-9.179, 0.8, 17.346], [-0.836, 2.983, 18.062], [-6.792, 0.406, 18.483], [-0.789, 0.794, 18.407], [-6.64, 3.266, 18.898], [-10.307, 0.683, 19.222], [-4.584, 3.164, 19.668], [-10.116, 3.553, 19.785], [-4.525, 0.986, 20.058], [-7.72, 3.218, 20.82], [-2.038, 0.621, 20.716], [-7.626, 1.038, 21.169], [-2.043, 3.504, 21.468], [-5.578, 0.898, 21.982], [-11.49, 3.339, 22.005], [-5.461, 3.696, 22.599], [-11.435, 1.169, 22.358]]}}], "notes_on_the_results": {"notes": ["the search could add or remove atoms at the chemical potentials given, as if from a reservoir, and the interface energy includes what that gained; had the two crystals been their only source, with pure elements left over, the same cells would give 0.75 J/m², or less if those elements reacted in turn"]}, "run_times": ["structure search with the learned potential PET-MAD, 4 runs (81 to 185 atoms): 378 to 675 s each on 16 vCPUs (AMD EPYC).", "r²SCAN relaxation in our DFT code, 3 runs (81 to 119 atoms): 57 to 188 s each on 16 vCPUs (AMD EPYC, Intel Xeon).", "r²SCAN single point in our DFT code (88 atoms): 189 s on 16 vCPUs (AMD EPYC).", "r²SCAN single point in our DFT code, 2 runs (81 to 119 atoms): 103 to 104 s each on 16 vCPUs (AMD EPYC, Intel Xeon)."]}